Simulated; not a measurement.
{"formula": "AgCd2GaO4", "space_group": "I-42m", "property": "lattice thermal conductivity", "of": {"temperature_K": 300}, "method": {"name": "the phonons' Boltzmann equation with three-phonon, four-phonon and isotope scattering but none by electrons, and wave-like tunnelling between branches, on forces from r²SCAN", "program": "The DFT code, phono3py 4.13 and FourPhonon 1.3, with our own scripts for the force constants", "known_error": "In our test of r²SCAN near 300 K on 7 crystals with such strongly damped phonons, it was typically a factor of 1.4 from the measured value, and mostly too low. None of those was a metal or a magnet, or held hydrogen."}, "notes": ["The crystal is taken as perfectly ordered, and any mixing of its elements on one kind of site, as in a solid solution, would usually lower the conductivity, and greatly if their masses differ widely.", "The conductivity is a mean over directions, for the perfect lattice as it is at 0 K, whether or not that survives to this temperature.", "The force constants were fitted to the forces in 140 randomly displaced supercells, without the long-range forces of Born charges, which need a gap.", "In r²SCAN the crystal has no gap, or one of under 0.1 eV. Heat that electrons carry, which is most of a good metal's, is left out, and so is their scattering of phonons. In our test, InAs, InSb and black phosphorus, whose calculated gaps are under 0.1 eV, came within 13% of their measured conductivities. Cu, TiC and θ-TaN came within 15% of the lattice's part in published calculations that have that scattering, but W was 4 times as high. Al was about 2 to 3.5 times as high as published even without it. TiN, HfN, TaC and NbC, which were checked for their high values, were 4 to 9 times as high as published lattice parts.", "The strongest bonds set the cubic forces' share, which says little of a loosely held atom.", "The carriers' medians are weighted by the heat that each mode carries, and that of the free path needn't be the product of the other two. These medians follow whichever modes still carry the heat, so more scattering can raise them.", "Branches are counted from the lowest at each wavevector.", "The phonons' mesh has 1,210 wavevectors, and a listed mode's share of the heat is that of all its equivalent wavevectors together. The modes nearest Γ also stand for the longer waves that the mesh misses, so their shares, and those of the lowest frequencies, depend on the mesh. The four-phonon rates are sampled at random, so the lifetime and share of a mode that is scattered mostly that way can be far off.", "Tunnelling between branches is in the conductivity, and is left out of the shares of the heat and of the medians.", "The grains' walls are taken to scatter every phonon. The values by axis within one grain have the bulk crystal's tunnelling.", "The heat capacity and the diffusivity too are the vibrations' alone.", "The supercells' electrons are smeared by 0.2 eV, which weakens any anomaly that comes from the Fermi surface.", "Wavevectors q are in the reciprocal axes of the conventional cell.", "The remaining notes are on the crystal's structure and ground state.", "r²SCAN puts Cu's and Ag's filled d levels too high, so such a compound's gap is typically 0.8 to 1.5 eV too narrow, and can close."], "caution": "Some of these results are doubtful; see the notes after them.", "values": {"conductivity_W_per_m_K": 1.2, "conductivity_by_axis_W_per_m_K": {"a": 1.3, "b": 1.3, "c": 1.1}, "isotopically_pure_conductivity_W_per_m_K": 1.2, "conductivity_in_100_nm_grains_W_per_m_K": 1.1, "conductivity_by_axis_within_one_100_nm_grain_W_per_m_K": {"a": 1.2, "b": 1.2, "c": 1.0}, "frequency_below_which_heat_is_carried_in_100_nm_grains_cm-1": {"50%": 70, "90%": 264}, "percent_of_heat_by_the_lowest_three_branches_in_100_nm_grains": 37, "lattice_thermal_diffusivity_mm2_per_s": 0.53, "isochoric_heat_capacity_MJ_per_m3_K": 2.32, "heat_carriers": {"median_free_path_nm": 3.0, "median_speed_km_per_s": 1.5, "median_lifetime_ps": 2.0, "percent_of_heat_capacity_that_carries_half_the_heat": 4.7}, "frequency_below_which_heat_is_carried_cm-1": {"50%": 64, "90%": 215}, "percent_of_heat_by_frequency_cm-1": {"0 to 50": 39, "50 to 100": 33, "100 to 150": 13, "150 to 200": 3, "200 to 250": 2, "250 to 300": 3, "300 to 350": 1, "350 to 400": 0, "400 to 450": 2, "over 450": 4}, "percent_of_heat_by_branch": {"1": 12, "2": 20, "3": 9, "4": 6, "5": 7, "6": 6, "7 to 24": 40}, "modes_that_carry_the_most_heat": [{"branch": 2, "at": "q = (1/11, 0, 1/5)", "equivalent_wavevectors": 8, "frequency_cm-1": 21, "speed_km_per_s": 2.2, "lifetime_ps": 15, "percent_of_heat": 2.9}, {"branch": 5, "at": "q = (2/11, 1/11, 0)", "equivalent_wavevectors": 8, "frequency_cm-1": 61, "speed_km_per_s": 4.2, "lifetime_ps": 4.2, "percent_of_heat": 2.0}, {"branch": 1, "at": "q = (1/11, 0, 1/5)", "equivalent_wavevectors": 8, "frequency_cm-1": 11, "speed_km_per_s": 1.5, "lifetime_ps": 21, "percent_of_heat": 1.9}, {"branch": 1, "at": "q = (1/11, 0, 0)", "equivalent_wavevectors": 4, "frequency_cm-1": 11, "speed_km_per_s": 1.8, "lifetime_ps": 30, "percent_of_heat": 1.8}, {"branch": 2, "at": "q = (1/11, 1/11, 1/5)", "equivalent_wavevectors": 8, "frequency_cm-1": 19, "speed_km_per_s": 1.8, "lifetime_ps": 15, "percent_of_heat": 1.6}, {"branch": 2, "at": "q = (1/11, 0, 0)", "equivalent_wavevectors": 4, "frequency_cm-1": 12, "speed_km_per_s": 2.1, "lifetime_ps": 21, "percent_of_heat": 1.6}, {"branch": 2, "at": "q = (2/11, 1/11, 1/5)", "equivalent_wavevectors": 16, "frequency_cm-1": 27, "speed_km_per_s": 2.1, "lifetime_ps": 6.4, "percent_of_heat": 1.6}, {"branch": 2, "at": "q = (0, 0, 1/5)", "equivalent_wavevectors": 2, "frequency_cm-1": 17, "speed_km_per_s": 2.1, "lifetime_ps": 27, "percent_of_heat": 1.6}], "heat_capacity_weighted_anharmonic_linewidth_percent_of_frequency": 6.3, "that_linewidth_without_four_phonon_scattering_percent": 3.8, "cubic_forces_at_classical_thermal_displacements_percent_of_harmonic": 23, "four_phonon_percent_of_heat_carrying_phonons_scattering": 38, "tunnelling_percent_of_conductivity": 17}, "structure": {"cell": {"a": 5.182, "c": 8.828}, "sites": [["Ag", "2a", 0, 0, 0], ["Cd", "4d", 0, 0.5, 0.25], ["Ga", "2b", 0, 0, 0.5], ["O", "8i", 0.2083, 0.2083, 0.382]], "relaxed_in": "r²SCAN", "starting_structure": "a calculated one, made by putting other elements into a structure from the Materials Project or the Crystallography Open Database and relaxing it with the learned potential PET-OMat"}, "ground_state": {"method": "r²SCAN", "program": "dft", "energy_above_hull_meV_per_atom": 80, "magnetic_order": "none"}, "notes_on_the_results": {"notes": ["The conductivity would be 82% higher without four-phonon scattering, and 1% lower in the relaxation-time approximation. The rise without four-phonon scattering is more than those collisions' share suggests, partly since it rests on modes with little other scattering, which are sampled coarsely.", "Our own correction for the longest sound waves, which phono3py's mesh samples poorly, gives 6% of the conductivity.", "Tunnelling isn't calculated again for the mean values without four-phonon scattering, with one isotope of each element and in grains, but is held at 0.21 W/(m K).", "By the fitted force constants, the lowest optical mode at Γ is 38 cm⁻¹, moving the atoms mostly along c, with 76% of its kinetic energy on Ag and 10% on Cd; and the lowest mode of the waves that double the cell, at q = (1/2, 0, 1/2), is 29 cm⁻¹, moving the atoms mostly along c, with 92% of its kinetic energy on Ag. Under 40 cm⁻¹ the fit can be off by tens of cm⁻¹, and can hide a weak instability.", "At 300 K its phonons are strongly damped. Heat then also shifts their frequencies, which is left out, and can change the value by a third or more.", "A separate calculation of its harmonic spectrum, by frozen waves, found no imaginary mode at its own wavevectors."]}, "run_times": {"this_property": ["Drawing of randomly displaced supercells: 2 s on 4 vCPUs (AMD EPYC).", "r²SCAN single point, 144 runs: from 9 s (24 atoms, 45 k-points) to 60 s (40 atoms, 50 k-points) on 16 vCPUs, summing to 61 min.", "phono3py and FourPhonon, phonon Boltzmann transport with three-phonon scattering and randomly sampled four-phonon processes, after a fit of force constants to given forces (8 atoms, 1,210 three-phonon q-points): 2.5 min on 16 vCPUs (Intel Xeon).", "Together these used 17 vCPU-hours."]}}